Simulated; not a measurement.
{"title": "On ScF₃(100) at its fivefold site, BCl₃ hands one Cl to one Sc atom that has 2 already, and leaves with one of the surface's halogen atoms", "sort": "barrier of a ligand exchange", "process": "A model of a step in thermal atomic layer etching. Materials and reagents are varied systematically, so this pair needn't be a known or workable etch.", "equation": "F* + BCl₃ → Cl* + BFCl₂", "notation": "A star marks what is bound to the surface. Each gas is the one written molecule, though some would condense or form dimers, as those of Al and Ga do strongly.", "surface": "ScF₃(100) at its fivefold site. The reacting atom is one of the top Sc atoms, chosen for its low coordination. Before any exchange it has 5 F as neighbours, of which no F is terminal. Only paths that hand the ligand to that atom were searched. It already carries 2 Cl in place of as many of the surface's F, in the lowest form that a search with the potential and DFT's relaxations found. That state may be metastable, since the learned potential met a form 0.32 eV below its own lowest, in which a ligand was no longer bonded to the reacting atom, and which DFT didn't calculate.", "series": [{"series": "On fluorides and fluorinated surfaces, BCl₃ hands one Cl to a metal atom that has 2 already, and leaves with one of the surface's halogen atoms", "what_changes": "the surface", "here": "ScF₃(100) at its fivefold site"}, {"series": "On ScF₃(100) at its fivefold site, a reagent hands one Cl to one Sc atom that has 2 already, and leaves with one of the surface's halogen atoms", "what_changes": "the reagent", "here": "BCl₃"}, {"series": "On ScF₃(100) at its fivefold site, BCl₃ hands one Cl after another to one Sc atom", "what_changes": "the number that the atom has already", "here": 2}], "method": {"slab": "The slab was cut from the crystal, at r²SCAN+rVV10's lattice, as a stoichiometric and nonpolar one whose ending the learned potential PET-MAD chose. Both its sides were relaxed in r²SCAN+rVV10 before its lowest atoms were held. For this record DFT relaxed all but the 35 held atoms of the slab's 120 (Sc₃₀Cl₂F₈₈), in a periodic cell of 12.72 by 12.72 Å at 90° (1.62 nm²) that is 27.5 Å high.", "dft": "Plane-wave PAW DFT, with a cutoff of 570 eV (around which the plane waves fade out), the Γ point alone, Gaussian smearing of 0.02 eV and a dipole correction. Each gas is one molecule in a box, at the same cutoff. Structures were converged on r²SCAN+rVV10's own forces, to 0.03 eV/Å unless a doubt says otherwise, by our optimiser, in which a learned potential only chooses the next point. Each energy is then a single point with a search for lower electronic states, magnetic ones included. The values in HSE06-D3(BJ), rev-vdW-DF2, RPBE and ωB97M-V are such single points on r²SCAN+rVV10's structures, and not those methods' own minima or saddles. RPBE has no dispersion term, so can put a state that dispersion binds, as it does a large adsorbed molecule, far too high.", "search": "Paths were searched with the potential PET-MAD (PET-MAD-S 1.6, learned from r²SCAN without spin), with D3(BJ) added. From 48 choices of reacting atoms it relaxed 208 poses with the bonds half made, tried to climb from 37 of them to saddles, and drove the bonds from 52 other starts, and found 6 paths, repeats included. The choices were of these sorts: B goes to a bridging F of the same Sc atom; B goes to a terminal F that isn't bonded to that Sc atom; B goes to a bridging F that isn't bonded to that Sc atom. 4 of the lowest paths were then tried in DFT. The record gives one that runs downhill from the gas if there is one, and otherwise the lowest, preferring those without side reactions. Each saddle has a negative curvature in DFT, and was followed down on both sides. A lower path, or another reaction altogether, may exist. Where a path's products lie above its saddle, it was ranked mostly by their energy in the potential. The chosen path began with the reagent's centre already on the anion, so DFT also sought the way there, by drawing that bond apart.", "zero_point_terms": "They are harmonic, from the vibrations of 13 atoms at and around the reacting bonds, with all the others held.", "warnings": "The optimiser's points go through the program's interface for dynamics, which can warn of a trajectory's energy whenever the search jumps to an unrelated structure. A real change of electronic state at a given structure shows against its single point, and is then listed as a doubt."}, "known_errors": ["This sort missed our check against the temperatures at which chlorosilanes begin to exchange Cl for F on fluoride powders, which tests only an order. Over 14 cases, the path's highest point over the free reagent in r²SCAN+rVV10 put 16 of 22 like pairs (73%) in the measured order, where the mark was 75% and chance gives 50%. No other reagent or sort of surface was tested. Si(CH₃)₄, which doesn't react, lay above SiCl₄ on 5 of the 5 fluorides that have both values, where the mark was 5 of 6. No single step's measured barrier was found.", "A search with twice the effort and another seed led DFT to a highest saddle or a product over 0.1 eV lower in 8 of 28 repeated cases (by up to 1.19 eV), and to another sort of outcome in 3. On bare oxides alone, it found a lower one in 4 of 7. A finer k-mesh changed 14 cases' energies by 0.003 eV on average (0.4% of their mean size), and by at most 0.01.", "Molecules and crystals passed our check of the changes between like cases, against measured or tabulated enthalpies, which include the vibrations that these energies lack. r²SCAN+rVV10's mean errors, with their shares of the enthalpies' mean size, were 0.17 eV (5%) for 19 sublimations of halides, 0.10 eV (9%) for 13 gaseous dimers and adducts, 0.31 eV (33%) for 9 gas reactions that each exchange two to four F for Cl (half of it from InF₃ alone) and 0.33 eV (35%) for 4 reactions that form gaseous acetylacetonates. In the first two groups its values mostly lie above the enthalpies. On r²SCAN+rVV10's structures the four shares were 4, 8, 50 and 52% in HSE06-D3(BJ); 11, 10, 39 and 46% in rev-vdW-DF2; 43, 42, 41 and 53% in RPBE; 4, 5, 35 and 24% in ωB97M-V.", "Energies are electronic ones, extrapolated to no smearing, with no zero-point, thermal or entropy terms and no spin–orbit coupling. They hold for this slab and coverage, and the slab's size wasn't varied for this case.", "No deeper bound state was searched for in this case."], "doubts": ["Some of these results are doubtful; see the notes after them."], "reacting_bonds": {"site_and_mechanism": "B goes to a terminal F that isn't bonded to that Sc atom", "bonds_to_form": ["Cl123–Sc23", "B121–F110"], "bonds_to_break": ["B121–Cl123"]}, "outcome": "Two saddles were found on the path. The step's largest rise is from the path's end to the products apart.", "values": [{"quantity": "barrier, for a later part of the step, with further reactions"}, {"quantity": "saddle's energy from the gas, for a later part of the step, with further reactions"}, {"quantity": "reverse barrier, for a part of the step, with further reactions"}, {"quantity": "largest rise, with further reactions"}, {"quantity": "adsorption energy", "definition": "The energy of the path's start less that of the reactants apart. It's negative where the gas binds. That state is a chemically bound adduct, with B121–F110 formed. Only places near the reacting sites were searched.", "eV": {"r²SCAN+rVV10": -1.32, "HSE06-D3(BJ)": -1.27, "rev-vdW-DF2": -1.0, "RPBE": -0.14, "ωB97M-V": -1.31}, "agreement": "The slab's 4 methods with dispersion agree on the sign, and span 0.32 eV, or 24% of r²SCAN+rVV10's value. RPBE, without dispersion, has the same sign as r²SCAN+rVV10.", "zero_point_term_to_add_eV": {"r²SCAN+rVV10": 0.04}}, {"quantity": "reaction energy, with further reactions"}, {"quantity": "reaction energy before anything leaves, with further reactions"}, {"quantity": "desorption energy of what leaves, with further reactions"}], "notes": ["No rate is given, since the barrier or the vibrations that were calculated don't support one."], "states": {"about": "All of these are r²SCAN+rVV10's, unless a key names another method. An atom's number is its place in the cell, and a bonded neighbour is any atom within about 1.3 times the sum of the covalent radii, which at a saddle can be a mere contact. Energies count from the surface before the step, with any arriving gas far away. An imaginary wavenumber is from DFT's curvature along a direction that the optimiser's model gave, so its size is a lower limit. Stiff vibrations are the harmonic ones above 1300 cm⁻¹, of the atoms around the reacting bonds alone. A slab's gap and edges are those of the whole thin slab at its k-points, surface states and underside included, so they aren't the material's own. Where a molecule has no bound empty level, its LUMO is a state of its box. The dipole is the whole cell's, and is positive where its positive end is on top. A bond is called parted once it's over a fifth longer than at first, so its atoms can still be bonded neighbours.", "in_order": [{"state": "the surface before the step", "is": "a minimum", "bonded_neighbours_Å": {"Sc23": "F98 1.97, F70 1.98, F97 2.05, F92 2.06, Cl120 2.54, Cl119 2.69", "F110": "Sc24 1.83"}, "bader_charges_e": {"Sc23": 2.22}, "gap_eV": {"r²SCAN+rVV10": 4.69, "HSE06-D3(BJ)": 6.01}, "band_edges_from_the_vacuum_eV": {"r²SCAN+rVV10": {"highest_filled": -8.38, "lowest_empty": -3.69}, "HSE06-D3(BJ)": {"highest_filled": -9.06, "lowest_empty": -3.05}}, "dipole_e_Å": 0.41}, {"state": "the arriving gas", "is": "a molecule of BCl₃", "lengths_Å": {"B121–Cl123": 1.74}, "bonded_neighbours_Å": {"B121": "Cl122 1.74, Cl123 1.74, Cl124 1.74", "Cl123": "B121 1.74"}, "bader_charges_e": {"B121": 2.12, "Cl123": -0.71}, "homo_lumo_gap_eV": {"r²SCAN+rVV10": 5.6, "HSE06-D3(BJ)": 6.52}}, {"state": "the path's start", "is": "a minimum", "energy_eV": -1.32, "lengths_Å": {"Cl123–Sc23": 4.62, "B121–F110": 1.34, "B121–Cl123": 2.03}, "bonded_neighbours_Å": {"Sc23": "F70 1.98, F98 2.00, F97 2.04, F92 2.05, Cl120 2.52, Cl119 2.67", "F110": "B121 1.34", "B121": "F110 1.34, Cl122 1.78, Cl124 1.92, Cl123 2.03", "Cl123": "B121 2.03, Sc24 2.52"}, "bader_charges_e": {"Sc23": 2.22, "F110": -0.87, "B121": 2.19, "Cl123": -0.66, "sum over the atoms from the gas": 0.13}, "gap_eV": {"r²SCAN+rVV10": 4.34, "HSE06-D3(BJ)": 5.64}, "dipole_e_Å": 0.27, "other_bonds_since_the_reactants": "Sc24–Cl123 and Sc27–Cl124 formed, and Sc24–F110 parted"}, {"state": "saddle 1", "is": "a saddle", "energy_eV": -1.21, "lengths_Å": {"Cl123–Sc23": 4.76, "B121–F110": 1.34, "B121–Cl123": 2.03}, "angles_deg": {"B121–Cl123–Sc23": 133, "Cl123–B121–F110": 105}, "imaginary_wavenumber_per_cm": 48, "bonded_neighbours_Å": {"Sc23": "F70 1.94, F98 1.99, F92 2.00, F97 2.01, Cl120 2.47", "F110": "B121 1.34", "B121": "F110 1.34, Cl122 1.77, Cl124 1.92, Cl123 2.03", "Cl123": "B121 2.03, Sc24 2.51"}, "bader_charges_e": {"Sc23": 2.23, "F110": -0.87, "B121": 2.19, "Cl123": -0.65}, "gap_eV": {"r²SCAN+rVV10": 4.25, "HSE06-D3(BJ)": 5.51}, "dipole_e_Å": 0.14, "other_bonds_since_the_reactants": "Sc24–Cl123 and Sc27–Cl124 formed, and Sc23–Cl119 and Sc24–F110 parted"}, {"state": "intermediate 1", "is": "a minimum", "energy_eV": -1.26, "lengths_Å": {"Cl123–Sc23": 4.76, "B121–F110": 1.34, "B121–Cl123": 2.05}, "other_bonds_since_the_reactants": "Sc24–Cl123 and Sc27–Cl124 formed, and Sc23–Cl119 and Sc24–F110 parted"}, {"state": "saddle 2", "is": "a saddle", "energy_eV": -1.06, "lengths_Å": {"Cl123–Sc23": 2.76, "B121–F110": 1.37, "B121–Cl123": 2.24}, "angles_deg": {"B121–Cl123–Sc23": 148, "Cl123–B121–F110": 93}, "imaginary_wavenumber_per_cm": 112, "bonded_neighbours_Å": {"Sc23": "F70 1.95, F97 1.98, F92 2.00, F98 2.02, Cl120 2.55, Cl123 2.76", "F110": "B121 1.37, Sc24 2.36", "B121": "F110 1.37, Cl122 1.74, Cl124 1.82, Cl123 2.24", "Cl123": "B121 2.24, Sc24 2.71, Sc23 2.76"}, "bader_charges_e": {"Sc23": 2.23, "F110": -0.86, "B121": 2.19, "Cl123": -0.66}, "gap_eV": {"r²SCAN+rVV10": 4.08, "HSE06-D3(BJ)": 5.34}, "dipole_e_Å": 0.38, "other_bonds_since_the_reactants": "Sc24–Cl123 and Sc27–Cl124 formed, and Sc23–Cl119 and Sc24–F110 parted"}, {"state": "the path's end", "is": "a minimum", "energy_eV": -2.01, "lengths_Å": {"Cl123–Sc23": 2.61, "B121–F110": 1.35, "B121–Cl123": 5.39}, "bonded_neighbours_Å": {"Sc23": "F70 1.99, F92 1.99, F97 1.99, F98 2.04, Cl123 2.61, Cl120 2.62", "F110": "B121 1.35", "B121": "F110 1.35, F112 1.48, Cl122 1.79, Cl124 1.96", "Cl123": "Sc24 2.50, Sc23 2.61"}, "bader_charges_e": {"Sc23": 2.23, "F110": -0.86, "B121": 2.31}, "gap_eV": {"r²SCAN+rVV10": 3.97, "HSE06-D3(BJ)": 5.23}, "dipole_e_Å": 0.1, "other_bonds_since_the_reactants": "Sc24–Cl123, Sc27–Cl124 and F112–B121 formed, and Sc23–Cl119 and Sc24–F110 parted"}, {"state": "the surface after the step", "is": "a minimum", "lengths_Å": {"Cl123–Sc23": 2.62}, "bonded_neighbours_Å": {"Sc23": "F70 1.98, F97 1.99, F92 2.00, F98 2.04, Cl120 2.59, Cl123 2.62", "Cl123": "Sc24 2.51, Sc23 2.62"}, "bader_charges_e": {"Sc23": 2.22, "Cl123": -0.7}, "gap_eV": {"r²SCAN+rVV10": 4.12, "HSE06-D3(BJ)": 5.38}, "band_edges_from_the_vacuum_eV": {"r²SCAN+rVV10": {"highest_filled": -7.92, "lowest_empty": -3.8}, "HSE06-D3(BJ)": {"highest_filled": -8.53, "lowest_empty": -3.15}}, "dipole_e_Å": 0.31, "other_bonds_since_the_reactants": "Sc24–Cl123 formed, and Sc23–Cl119 parted"}, {"state": "the leaving gas", "is": "a molecule of BCl₂F", "lengths_Å": {"B121–F110": 1.31}, "stiff_vibrations_per_cm": [1322], "bonded_neighbours_Å": {"F110": "B121 1.31", "B121": "F110 1.31, Cl124 1.74, Cl122 1.74"}, "bader_charges_e": {"F110": -0.84, "B121": 2.27}, "homo_lumo_gap_eV": {"r²SCAN+rVV10": 6.59, "HSE06-D3(BJ)": 7.53}}]}, "structures": {"about": "Positions in Å of the reacting groups and the atoms that hold them, with the vacuum along +z. The minima and saddles are r²SCAN+rVV10's. The slab is periodic in its plane, so two bonded atoms may be printed a cell apart.", "the path's start": "Sc23 9.10 1.15 15.96; Sc24 7.56 -2.56 16.17; Sc27 3.70 -1.27 16.01; F70 8.74 1.53 14.05; F92 10.91 0.71 15.11; F97 7.15 1.69 16.27; F98 8.38 -0.72 15.94; F110 5.10 -3.79 18.15; F112 2.32 -4.97 18.14; Cl119 10.76 0.26 17.86; Cl120 9.61 3.37 17.05; B121 5.31 -2.78 19.01; Cl122 5.25 -3.15 20.74; Cl123 7.19 -2.11 18.61; Cl124 4.16 -1.31 18.58", "saddle 1": "Sc23 8.98 1.18 15.91; Sc24 7.58 -2.58 16.21; Sc27 3.73 -1.31 16.01; F70 8.73 1.54 14.02; F92 10.80 0.56 15.37; F97 7.07 1.71 16.21; F98 8.39 -0.70 16.17; F110 5.07 -3.89 18.10; F112 2.30 -4.95 18.13; Cl119 11.43 0.23 18.23; Cl120 9.65 3.26 17.08; B121 5.26 -2.91 18.99; Cl122 5.15 -3.33 20.71; Cl123 7.16 -2.25 18.66; Cl124 4.14 -1.41 18.59", "saddle 2": "Sc23 8.81 1.02 15.89; Sc24 7.64 -2.51 16.08; Sc27 3.82 -1.28 15.96; F70 8.98 1.57 14.03; F92 10.69 0.39 16.05; F97 6.94 1.70 15.98; F98 8.33 -0.81 15.18; F110 6.59 -2.88 18.16; F112 2.41 -5.04 18.17; Cl119 12.60 0.11 18.64; Cl120 9.53 3.21 16.98; B121 6.35 -1.78 18.95; Cl122 6.82 -1.86 20.63; Cl123 8.01 -0.61 17.97; Cl124 4.77 -0.96 18.59", "the path's end": "Sc23 8.79 0.89 15.92; Sc24 7.66 -2.49 16.04; Sc27 3.79 -1.31 16.01; F70 8.94 1.52 14.04; F92 10.70 0.36 15.99; F97 6.95 1.65 16.08; F98 8.21 -0.83 14.99; F110 5.06 -4.10 18.33; F112 2.82 -4.49 18.12; Cl119 12.70 0.13 18.58; Cl120 9.56 3.19 16.92; B121 3.86 -3.77 18.88; Cl122 3.66 -4.08 20.62; Cl123 8.25 -0.83 17.81; Cl124 3.54 -1.87 18.52"}, "notes_on_the_results": {"doubts": ["By saddle 1, Sc23–Cl119 parted too. The equation doesn't show that, and the energies include it.", "The bond B121–F110 is already made at the path's start, so the reagent is chemically bound there. No saddle was located for that bond's forming, and in like steps that saddle is often the higher one.", "By saddle 2, Sc23–Cl119 parted too. The equation doesn't show that, so the barrier may be partly another reaction's."]}, "run_times": ["search for low forms with the learned potential PET-MAD and D3(BJ), 3 runs (120 atoms): 970 to 2,983 s each on 16 vCPUs (AMD EPYC).", "r²SCAN+rVV10 relaxation, with the learned potential PET-MAD choosing the steps, 14 runs (120 to 124 atoms): 57 to 193 s each on 16 vCPUs (AMD EPYC, AMD EPYC 9755, Intel Xeon, Intel Xeon 6975P-C).", "r²SCAN+rVV10 single point, with a search for lower electronic states, 19 runs (120 to 124 atoms): 88 to 386 s each on 16 vCPUs (AMD EPYC, Intel Xeon, Intel Xeon 6975P-C, Intel Xeon Platinum 8488C).", "search for a molecule's low forms with the learned potential OrbMol-v2, 2 runs (4 atoms): 10 to 11 s each on 8 vCPUs (AMD EPYC).", "search for the step's paths with the learned potential PET-MAD and D3(BJ) (124 atoms): 14,900 s on 16 vCPUs (AMD EPYC).", "r²SCAN+rVV10 relaxation of a molecule in the DFT code, with the learned potential PET-MAD choosing the steps, 3 runs (4 atoms): 17 to 37 s each on 8 vCPUs (AMD EPYC, AMD EPYC 9755).", "r²SCAN+rVV10 single point of a molecule in the DFT code, with a search for lower electronic states, 5 runs (4 atoms): 17 to 38 s each on 8 vCPUs (AMD EPYC, AMD EPYC 9755).", "r²SCAN+rVV10 search for saddles and their ends in the DFT code, with the learned potential PET-MAD choosing the steps, 3 runs (124 atoms): 563 to 3,673 s each on 16 vCPUs (AMD EPYC, Intel Xeon).", "rev-vdW-DF2 single point of a molecule in the DFT code, with a search for lower electronic states, 4 runs (4 atoms): 12 to 36 s each on 8 vCPUs (AMD EPYC, AMD EPYC 9755).", "RPBE single point of a molecule in the DFT code, with a search for lower electronic states, 4 runs (4 atoms): 7 to 18 s each on 8 vCPUs (AMD EPYC, Intel Xeon 6975P-C).", "HSE06-D3(BJ) single point of a molecule in the DFT code, with a search for lower electronic states, 4 runs (4 atoms): 13 to 36 s each on 8 vCPUs (AMD EPYC, AMD EPYC 9755).", "ωB97M-V single point of a molecule in the DFT code, with a search for lower electronic states, 4 runs (4 atoms): 33 to 93 s each on 8 vCPUs (AMD EPYC, AMD EPYC 9755).", "rev-vdW-DF2 single point, with a search for lower electronic states, 4 runs (120 atoms): 55 to 111 s each on 16 vCPUs (AMD EPYC, Intel Xeon).", "RPBE single point, with a search for lower electronic states, 4 runs (120 atoms): 38 to 123 s each on 16 vCPUs (AMD EPYC, Intel Xeon).", "HSE06-D3(BJ) single point, with a search for lower electronic states, 2 runs (120 atoms): 24 to 27 s each on one H100.", "ωB97M-V single point, with a search for lower electronic states (120 atoms): 52 s on one H100.", "rev-vdW-DF2 single points on 5 structures in the DFT code, with a search for lower electronic states (124 atoms): 289 s on 16 vCPUs (AMD EPYC).", "RPBE single points on 5 structures in the DFT code, with a search for lower electronic states (124 atoms): 366 s on 16 vCPUs (AMD EPYC 9755).", "HSE06-D3(BJ) single points on 5 structures in the DFT code, with a search for lower electronic states (124 atoms): 104 s on one H100.", "ωB97M-V single points on 5 structures in the DFT code, with a search for lower electronic states (124 atoms): 258 s on one H100.", "r²SCAN+rVV10 force constants by finite differences in the DFT code, 6 runs (120 to 124 atoms): 486 to 1,570 s each on 16 vCPUs (AMD EPYC, AMD EPYC 9755, Intel Xeon, Intel Xeon 6975P-C).", "r²SCAN+rVV10 force constants by finite differences in the DFT code, 2 runs (4 atoms): 57 to 129 s each on 8 vCPUs (AMD EPYC, AMD EPYC 9755).", "ωB97M-V single point, with a search for lower electronic states (120 atoms): 54 s on one H200.", "HSE06-D3(BJ) single point, with a search for lower electronic states, 2 runs (120 atoms): 476 to 664 s each on 16 vCPUs (AMD EPYC, Intel Xeon).", "ωB97M-V single point, with a search for lower electronic states, 2 runs (120 atoms): 1,824 to 4,596 s each on 16 vCPUs (AMD EPYC, Intel Xeon).", "r²SCAN+rVV10 relaxation of a molecule in the DFT code, with the learned potential OrbMol-v2 choosing the steps, 2 runs (4 atoms): 14 to 22 s each on 16 vCPUs (AMD EPYC)."]}